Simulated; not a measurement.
{"material": "amorphous Ga₀.₆Si₀.₄O₁.₇ on GaN", "family": "amorphous insulators on GaN and silicon carbide", "design": {"channel": "GaN", "host": "Ga", "guest": "Si", "share": 0.4, "nitrogen": 0}, "what": "one cell of amorphous Ga₀.₆Si₀.₄O₁.₇", "formula": "Ga26O73Si17", "method": "Quenched from the melt with the learned potential PET-MAD, which also gave the vibrations, and relaxed with its cell in r²SCAN (our DFT code). The gap with vibrations is from one snapshot, so its difference from the gap at rest is noisy. A gap is at Γ. It passes over one filled level for every 20 anions, and up to as many empty ones that are spread over fewer than ten atoms. The optical permittivity is from r²SCAN in VASP.", "check_against_measurements": {"summary": "Barriers for holes were compared with 18 photoemission values from three groups, mostly of simple oxides on GaN. A change of insulator within one group's values was 0.63 eV off, against 1.03 eV for predicting no change, but among the metal oxides alone it was hardly better than predicting no change. Barriers for electrons failed the same check (1.6 eV off, no better than no change), and oxynitrides, the interface's own dipole and the other properties are unchecked.", "properties": {"barrier for holes": {"bar": "missed, with an error in a change of 0.63 eV, where 0.5 was allowed and predicting no change gives 1.03", "least_change_taken_as_resolved": "0.65 eV"}}, "failed": {"barrier for electrons": "an error in a change of 1.63 eV, against a bar of 0.50 and 1.60 for predicting no change"}}, "known_limit": "Against 12 measured cases on GaN and SiC, ten of this method's conduction edges were within about 0.8 eV, as often high as low. MgO's was about 3 eV too low, and that of an oxide of Al and Ti 1.5 eV too high. So a change in the barrier for electrons between insulators was no better than predicting none.", "caveats": ["By our own rule, a cell is partly crystallised if its cations' strongest Bragg peak is over half a perfect crystal's. Glassy ones have 0.15 to 0.4 of it, and some lie between.", "The hybrid's gaps of these glasses can miss those of real films by about 2 eV either way. Silica's is 9.9 eV against a measured 8.9 (Afanas'ev and Stesmans, 2000), and MgO's barriers on GaN are 2.3 eV for holes and 0.1 for electrons, against a measured 1.2 and 2.8 (Supardan and colleagues, 2019)."], "quench_ps": 14.1, "partly_crystallised": false, "density_g_cm3": 3.549, "optical_permittivity_zz": 2.663, "gap_ev": {"r2scan": 3.681, "hse06": 4.889, "dielectric_dependent_pbe0": 6.964, "dielectric_dependent_pbe0_with_vibrations": 6.761}, "cations": {"Ga": {"anions_around": 4.192, "median_bond_angstrom": 1.859}, "Si": {"anions_around": 4.0, "median_bond_angstrom": 1.623}}, "largest_force_left_ev_angstrom": 0.052, "structure_from_learned_potential": {"lattice_angstrom": [[11.777, 0.0, 0.0], [0.0, 11.777, 0.0], [0.0, 0.0, 11.777]], "sites_fractional": [["Ga", 0.4716, 0.1579, 0.5848], ["O", 0.2487, 0.2045, 0.5446], ["O", 0.6687, 0.6093, 0.4416], ["O", 0.2953, 0.5923, 0.7413], ["O", 0.247, 0.7207, 0.5614], ["O", 0.2406, 0.9925, 0.8856], ["Ga", 0.7594, 0.4726, 0.4356], ["Ga", 0.085, 0.3669, 0.013], ["O", 0.9947, 0.372, 0.5388], ["Si", 0.6486, 0.0647, 0.2502], ["O", 0.2202, 0.3612, 0.7181], ["O", 0.887, 0.079, 0.1367], ["Si", 0.3953, 0.5323, 0.8261], ["Si", 0.3599, 0.8297, 0.0487], ["O", 0.6277, 0.333, 0.831], ["O", 0.8872, 0.5635, 0.5028], ["O", 0.9758, 0.3877, 0.1178], ["Si", 0.346, 0.3818, 0.0272], ["O", 0.8194, 0.1745, 0.5251], ["O", 0.4602, 0.6962, 0.615], ["Ga", 0.4313, 0.9697, 0.3745], ["Ga", 0.9109, 0.2234, 0.8746], ["O", 0.9472, 0.9331, 0.3001], ["O", 0.79, 0.5415, 0.2655], ["Ga", 0.9092, 0.5134, 0.1666], ["Ga", 0.8747, 0.3047, 0.6028], ["O", 0.4436, 0.6005, 0.3037], ["O", 0.3439, 0.8133, 0.7586], ["O", 0.0589, 0.5528, 0.6516], ["O", 0.7127, 0.1831, 0.2889], ["O", 0.7457, 0.3949, 0.5837], ["O", 0.412, 0.0233, 0.5286], ["O", 0.4602, 0.4329, 0.7547], ["O", 0.3819, 0.2058, 0.7167], ["Ga", 0.1504, 0.491, 0.7556], ["Si", 0.3333, 0.7099, 0.6618], ["O", 0.8766, 0.5986, 0.0308], ["O", 0.8057, 0.7769, 0.3895], ["O", 0.7837, 0.1798, 0.9636], ["Ga", 0.1319, 0.6253, 0.2923], ["Ga", 0.1267, 0.0953, 0.8743], ["O", 0.4888, 0.2397, 0.4577], ["Si", 0.365, 0.4964, 0.2544], ["O", 0.1544, 0.1442, 0.731], ["O", 0.066, 0.4835, 0.8908], ["O", 0.3828, 0.4048, 0.3567], ["Si", 0.2429, 0.2335, 0.6794], ["Ga", 0.5533, 0.6011, 0.5439], ["O", 0.9912, 0.8387, 0.003], ["O", 0.5994, 0.7387, 0.2227], ["Ga", 0.2093, 0.9297, 0.2355], ["Ga", 0.7158, 0.3311, 0.9603], ["Ga", 0.4709, 0.2874, 0.8238], ["Si", 0.8136, 0.8926, 0.6959], ["O", 0.0943, 0.5558, 0.4259], ["Ga", 0.6197, 0.4089, 0.6822], ["O", 0.5225, 0.0571, 0.2917], ["O", 0.0073, 0.6395, 0.2002], ["Si", 0.2364, 0.8615, 0.8461], ["Ga", 0.1594, 0.8018, 0.4681], ["Ga", 0.9326, 0.733, 0.0944], ["O", 0.1219, 0.8358, 0.7745], ["Ga", 0.7119, 0.6709, 0.2943], ["O", 0.2241, 0.3345, 0.0623], ["O", 0.684, 0.3751, 0.0996], ["O", 0.4261, 0.2854, 0.9689], ["O", 0.8538, 0.3771, 0.8973], ["O", 0.7105, 0.981, 0.6959], ["O", 0.3945, 0.7271, 0.1344], ["O", 0.7976, 0.9566, 0.9762], ["O", 0.0553, 0.2313, 0.9302], ["O", 0.1686, 0.7854, 0.3151], ["O", 0.2601, 0.7852, 0.9598], ["O", 0.8547, 0.2123, 0.7299], ["O", 0.0195, 0.7732, 0.5389], ["O", 0.2774, 0.0066, 0.3548], ["Si", 0.9837, 0.0512, 0.2325], ["O", 0.6111, 0.4021, 0.3535], ["Si", 0.7259, 0.6686, 0.7402], ["Si", 0.0182, 0.5086, 0.5281], ["Si", 0.9178, 0.9178, 0.9197], ["O", 0.3204, 0.4764, 0.9256], ["O", 0.6608, 0.0661, 0.1129], ["O", 0.914, 0.9523, 0.6254], ["Si", 0.8262, 0.8728, 0.2906], ["O", 0.4796, 0.625, 0.8727], ["O", 0.5166, 0.4466, 0.5431], ["O", 0.9808, 0.034, 0.8788], ["O", 0.4098, 0.4401, 0.1353], ["O", 0.2383, 0.5381, 0.2316], ["O", 0.3174, 0.9299, 0.1294], ["O", 0.98, 0.1509, 0.3247], ["O", 0.6, 0.1996, 0.6631], ["O", 0.7264, 0.9648, 0.3052], ["Ga", 0.0523, 0.8903, 0.6492], ["Ga", 0.7368, 0.1267, 0.6543], ["O", 0.874, 0.8466, 0.8103], ["O", 0.7822, 0.7611, 0.6373], ["Si", 0.4961, 0.3696, 0.4256], ["O", 0.1031, 0.0234, 0.1772], ["Ga", 0.9103, 0.5239, 0.8972], ["O", 0.8286, 0.3557, 0.3481], ["Ga", 0.5133, 0.7722, 0.8618], ["Ga", 0.8483, 0.2033, 0.3764], ["Si", 0.7815, 0.0698, 0.0493], ["Ga", 0.2527, 0.0589, 0.5002], ["O", 0.6451, 0.5748, 0.6776], ["O", 0.1568, 0.9444, 0.5428], ["O", 0.4684, 0.8658, 0.9698], ["O", 0.4327, 0.8188, 0.3489], ["Ga", 0.8786, 0.7185, 0.5137], ["O", 0.6549, 0.7649, 0.8062], ["O", 0.8293, 0.6026, 0.7941], ["Si", 0.4667, 0.7272, 0.2525], ["Ga", 0.7027, 0.3408, 0.2437], ["O", 0.8157, 0.792, 0.1802]]}, "structure_after_r2scan": {"lattice_angstrom": [[11.973, 0.076, -0.012], [0.076, 11.775, 0.054], [-0.012, 0.054, 11.477]], "sites_fractional": [["Ga", 0.4637, 0.1527, 0.5932], ["O", 0.2477, 0.2026, 0.5336], ["O", 0.6673, 0.6151, 0.4344], ["O", 0.2997, 0.5944, 0.7388], ["O", 0.2482, 0.7067, 0.5459], ["O", 0.238, 0.9948, 0.8803], ["Ga", 0.7577, 0.4771, 0.4332], ["Ga", 0.0977, 0.3661, 0.0162], ["O", 0.9825, 0.3689, 0.5493], ["Si", 0.6446, 0.0632, 0.2492], ["O", 0.2209, 0.3691, 0.6992], ["O", 0.8829, 0.083, 0.1417], ["Si", 0.3985, 0.5311, 0.8237], ["Si", 0.3538, 0.8267, 0.0426], ["O", 0.6401, 0.3489, 0.8249], ["O", 0.8836, 0.5634, 0.5064], ["O", 0.9927, 0.3904, 0.1255], ["Si", 0.3557, 0.3728, 0.0222], ["O", 0.7899, 0.1803, 0.5353], ["O", 0.4581, 0.7066, 0.6126], ["Ga", 0.43, 0.9624, 0.3723], ["Ga", 0.9169, 0.2204, 0.8812], ["O", 0.9448, 0.9234, 0.2942], ["O", 0.7967, 0.5436, 0.2674], ["Ga", 0.9154, 0.5117, 0.169], ["Ga", 0.8593, 0.3067, 0.6096], ["O", 0.4416, 0.5946, 0.3041], ["O", 0.3188, 0.8224, 0.7376], ["O", 0.0564, 0.554, 0.6525], ["O", 0.7036, 0.1819, 0.2897], ["O", 0.7373, 0.4031, 0.5858], ["O", 0.4097, 0.0219, 0.5272], ["O", 0.4645, 0.4322, 0.7523], ["O", 0.3718, 0.2088, 0.7153], ["Ga", 0.1569, 0.4954, 0.7522], ["Si", 0.3301, 0.7123, 0.6537], ["O", 0.8814, 0.5973, 0.0274], ["O", 0.8028, 0.7772, 0.3918], ["O", 0.7848, 0.1856, 0.9661], ["Ga", 0.1333, 0.6195, 0.2919], ["Ga", 0.1282, 0.1004, 0.8721], ["O", 0.51, 0.2473, 0.4805], ["Si", 0.366, 0.4888, 0.2562], ["O", 0.1483, 0.1549, 0.7256], ["O", 0.0769, 0.4839, 0.8922], ["O", 0.3869, 0.3971, 0.362], ["Si", 0.2398, 0.2383, 0.6706], ["Ga", 0.5518, 0.6176, 0.5349], ["O", 0.9913, 0.8449, 0.0105], ["O", 0.5952, 0.7229, 0.2044], ["Ga", 0.2034, 0.9276, 0.2309], ["Ga", 0.7264, 0.3405, 0.9553], ["Ga", 0.4894, 0.2771, 0.812], ["Si", 0.8161, 0.8981, 0.6935], ["O", 0.0841, 0.543, 0.4212], ["Ga", 0.6184, 0.4366, 0.6868], ["O", 0.5207, 0.0526, 0.2916], ["O", 0.009, 0.6396, 0.2005], ["Si", 0.2278, 0.8652, 0.837], ["Ga", 0.1569, 0.7997, 0.4662], ["Ga", 0.9323, 0.7314, 0.0932], ["O", 0.1057, 0.8467, 0.7796], ["Ga", 0.7136, 0.6727, 0.2838], ["O", 0.2366, 0.321, 0.054], ["O", 0.6944, 0.3851, 0.0975], ["O", 0.4423, 0.2844, 0.9615], ["O", 0.867, 0.3775, 0.8991], ["O", 0.71, 0.9798, 0.7034], ["O", 0.388, 0.7235, 0.1314], ["O", 0.8014, 0.9617, 0.9744], ["O", 0.0596, 0.2324, 0.9353], ["O", 0.1667, 0.782, 0.3092], ["O", 0.258, 0.7846, 0.9505], ["O", 0.8473, 0.211, 0.7384], ["O", 0.0184, 0.7741, 0.5374], ["O", 0.2785, 0.9967, 0.3518], ["Si", 0.9775, 0.0492, 0.2399], ["O", 0.6102, 0.4058, 0.3516], ["Si", 0.7377, 0.671, 0.7442], ["Si", 0.0114, 0.5033, 0.5308], ["Si", 0.9223, 0.9239, 0.9205], ["O", 0.3251, 0.4736, 0.9242], ["O", 0.6591, 0.0658, 0.1087], ["O", 0.909, 0.9576, 0.6141], ["Si", 0.8235, 0.8701, 0.2891], ["O", 0.4823, 0.6224, 0.8715], ["O", 0.5185, 0.4636, 0.5423], ["O", 0.9815, 0.0423, 0.8808], ["O", 0.4125, 0.4316, 0.1361], ["O", 0.2406, 0.5312, 0.2335], ["O", 0.3094, 0.9278, 0.1221], ["O", 0.9641, 0.1378, 0.344], ["O", 0.5777, 0.1763, 0.7038], ["O", 0.7256, 0.9637, 0.3034], ["Ga", 0.0454, 0.896, 0.6444], ["Ga", 0.7238, 0.1308, 0.6757], ["O", 0.8819, 0.8526, 0.8083], ["O", 0.7833, 0.7667, 0.6401], ["Si", 0.5022, 0.3741, 0.4328], ["O", 0.0982, 0.0304, 0.1862], ["Ga", 0.9234, 0.5224, 0.8931], ["O", 0.8228, 0.3511, 0.3506], ["Ga", 0.5411, 0.7573, 0.8932], ["Ga", 0.8333, 0.198, 0.3852], ["Si", 0.7807, 0.0732, 0.05], ["Ga", 0.2516, 0.0551, 0.4979], ["O", 0.6458, 0.594, 0.6772], ["O", 0.156, 0.9421, 0.5412], ["O", 0.4659, 0.8611, 0.9687], ["O", 0.4448, 0.8121, 0.3472], ["Ga", 0.8808, 0.7178, 0.5145], ["O", 0.6785, 0.7528, 0.8379], ["O", 0.8413, 0.5953, 0.7821], ["Si", 0.4672, 0.7188, 0.2469], ["Ga", 0.7003, 0.3396, 0.2432], ["O", 0.8098, 0.7865, 0.1777]]}, "run_times": ["r²SCAN and HSE06 on the channel's crystal in our DFT code (4 atoms): 11 s on 16 vCPUs (Intel Xeon).", "melt, quench and vibrations of the glass with PET-MAD, 6 runs (116 atoms): 2,761 to 3,453 s each on 4 vCPUs (AMD EPYC).", "r²SCAN relaxation of the glass in our DFT code, 6 runs (116 atoms): 217 to 787 s each on 16 vCPUs (AMD EPYC, Intel Xeon).", "levels of the glass in our DFT code, once with HSE06 and twice with dielectric-dependent PBE0, 6 runs (116 atoms): 516 to 884 s each on 16 vCPUs (AMD EPYC, Intel Xeon).", "melt and quench of the insulator on the channel with PET-MAD, 10 runs (304 atoms): 851 to 1,774 s each on 16 vCPUs (AMD EPYC, Intel Xeon).", "r²SCAN relaxation of the stack in our DFT code, 10 runs (394 atoms): 406 to 622 s each on 16 vCPUs (AMD EPYC, Intel Xeon)."]}